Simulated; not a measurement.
{"formula": "(N2H5)2(C2N8)", "space_group": "P-1", "property": "refractive index and optical absorption", "method": {"name": "r²SCAN+rVV10 by independent particles, moved to HSE06's gap, without excitons, local fields, phonons or spin–orbit coupling", "program": "dft", "known_error": "In our tests on three crystals of molecules or rare-gas atoms the refractive index was 6 to 9% too high, partly because their relaxed cells are denser than the measured ones."}, "notes": ["Local fields, which are strong in a molecule or a molecular ion, would lower the index most along its bonds, and can halve the birefringence.", "The onsets rest on HSE06's gap, which is too narrow in such crystals, and leave out excitons, which lower a real edge and so take back much of that error, or reverse it. In our two tests, that gap lay 0.3 and 0.4 eV above the measured edge of absorption.", "Coordinates of k are in the reciprocal axes of the conventional cell.", "The remaining notes are on the crystal's structure and ground state.", "In a crystal of molecules, the gap in r²SCAN+rVV10 was typically 35 to 45% narrower than by G₀W₀ in our tests."], "structure": {"cell": {"a": 3.529, "b": 8.016, "c": 8.224, "alpha": 104.55, "beta": 104.62, "gamma": 101.96}, "sites": [["C", "2i", -0.0015, 0.423, 0.4312], ["H", "2i", 0.1735, 0.8069, 0.3768], ["H", "2i", 0.1598, 0.9587, 0.2663], ["H", "2i", 0.2154, 0.282, 0.9904], ["H", "2i", 0.2166, 0.415, 0.8623], ["H", "2i", 0.409, 0.7935, 0.2134], ["N", "2i", -0.013, 0.2608, 0.449], ["N", "2i", 0.0114, 0.4244, 0.2702], ["N", "2i", -0.0069, 0.1606, 0.2936], ["N", "2i", 0.0083, 0.2579, 0.1877], ["N", "2i", 0.1669, 0.8267, 0.2553], ["N", "2i", 0.2239, 0.2894, 0.8684]], "relaxed_in": "r²SCAN+rVV10", "starting_structure": "a calculated one from the Materials Cloud three-dimensional crystals database, as copied in the data set Massive Atomic Diversity"}, "values": {"refractive_index_at_long_wavelengths": 1.7, "electronic_permittivity": 2.9, "refractive_index_at_589_nm": 1.73, "refractive_index_at_589_nm_by_polarisation": {"nearly perpendicular to the bc plane": 1.52, "at 33° from c": 1.79, "at 47° from b": 1.86}, "birefringence_at_long_wavelengths": 0.312, "birefringence_at_589_nm": 0.34, "abbe_number": 37, "onset_of_direct_absorption_at_1_per_μm_eV": 5.5, "onset_above_band_gap_eV": 0.0, "onset_of_direct_absorption_at_10_per_μm_eV": 5.57, "direct_absorption_at_589_nm_per_μm": 0, "efficiency_of_an_ideal_solar_cell_0.5_μm_thick_by_direct_absorption_percent": 0.0}, "ground_state": {"method": "r²SCAN+rVV10", "program": "dft", "energy_above_hull_meV_per_atom": 240, "magnetic_order": "none"}, "notes_on_the_results": {"notes": ["Every transition is moved up by 0.98 eV, which makes the least direct gap 5.50 eV, as in HSE06. That is also its band gap.", "The transition across r²SCAN+rVV10's least direct gap, at a point near k = (−0.51, 0.67, 0.22), is weak: its Kane energy 2|p|²/m is 0.13 eV, as a mean over polarisations. The first transition at that point whose mean Kane energy is 1 eV or more lies 0.09 eV higher. But absorption is strong just above that gap, so the transition across the least direct gap doesn't describe the edge.", "Some polarisation reaches 1 per μm at 5.50 eV, and at 6.02 eV all of them do, a spread of 0.51 eV. The first polarisation lies at 41° from b and the last at 37° from a, 85° apart.", "Up to 13 eV, the mean ε₂, smoothed by 0.1 eV, has 5 peaks, of which the lowest in energy and the most prominent are 2.8 at 6.1 eV, 3.1 at 6.5 eV, 3.7 at 7.6 eV and 2.8 at 8.2 eV."]}, "run_times": {"this_property": ["HSE06 single point with band energies (24 atoms, 30 k-points, bands at 9 k-points): 18 s on 16 vCPUs (Intel Xeon).", "r²SCAN+rVV10 single point with independent-particle optics (24 atoms, 96 k-points, 94 bands, k·p interpolation between the k-points): 25 s on 16 vCPUs (Intel Xeon).", "r²SCAN+rVV10 single point with independent-particle optics (24 atoms, 96 k-points, 1 k-point for the optics, 38 empty bands): 14 s on 16 vCPUs (Intel Xeon).", "Together these used 15 vCPU-minutes."]}}